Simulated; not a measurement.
{"formula": "Sc2HfRu3", "space_group": "P4/mmm", "property": "orbital make-up of the electronic states", "method": {"name": "r²SCAN, with Löwdin's projections of the states", "program": "our DFT code", "known_error": "In our tests on 61 crystals, our DFT code and VASP agreed within 0.05 eV on a centre and 1 point on a share nine times in ten, but another choice of orbitals often changes a share by 10 to 60% of itself, and typically moves a centre by 0.1 eV, or by 0.3 for an early metal's d and 0.7 for a metal's p."}, "notes": ["Our DFT code projects the states on free atoms' orbitals, made orthogonal by Löwdin's method, and our own script averages over energy, so counts and shares are approximate.", "A shell's centre is the mean energy of the middle 80% of its filled states, over all its element's atoms, and its marks are the means around their 10% and 90% points. Its count includes its share of the bonds, so a formally empty shell has one too.", "Energies are from the Fermi level, and states are counted down to −12 eV, or −17 for Sc 3d and Hf 5d. A shell may have gaps between its marks, so its centre is a mean and needn't be a level. Weight in a distant band can pull a mark far out, and the centre too.", "Densities of states are of both spins, and are converged to about 5%, except beside narrow peaks and in dips. Those at the Fermi level are averaged over about 0.1 eV, so beside a steep edge they take in its tail.", "The rest of the states lies in shells that aren't named, such as most elements' outer s, or in no orbital, as between the atoms. Most metals' empty p shells aren't projected on, so their neighbours' counts and shares take in part of that weight.", "The d shell of Sc is wide enough to take in part of the neighbours' states, so its weight in the filled states and at the Fermi level can be too high.", "These states are calculated without spin–orbit coupling, which would split Hf 5d."], "structure": {"cell": {"a": 3.205, "c": 9.618}, "sites": [["Sc", "2g", 0, 0, 0.3358], ["Hf", "1a", 0, 0, 0], ["Ru", "1d", 0.5, 0.5, 0.5], ["Ru", "2h", 0.5, 0.5, 0.1637]], "relaxed_in": "r²SCAN", "starting_structure": "a calculated one from the Alexandria database"}, "values": {"filled_shells": {"Sc 3d": {"electrons_per_atom": 1.8, "centre_eV": -1.76, "lower_mark_eV": -3.3, "upper_mark_eV": -0.4}, "Hf 5d": {"electrons_per_atom": 2.9, "centre_eV": -2.44, "lower_mark_eV": -3.9, "upper_mark_eV": -0.6}, "Ru 4d": {"electrons_per_atom": 7.5, "centre_eV": -1.82, "lower_mark_eV": -3.3, "upper_mark_eV": -0.6}}, "states_at_the_fermi_level_per_eV_per_atom": 0.53, "mean_states_per_eV_per_atom_in_ranges_from_the_fermi_level": {"−1.5 to 0 eV": 1.41, "−0.3 to 0 eV": 0.78, "0 to 0.3 eV": 0.42, "0 to 1.5 eV": 0.26}, "shares_at_the_fermi_level_percent": {"Ru 4d": 38, "Sc 3d": 23, "Hf 5d": 13, "the rest": 26}, "states_at_the_fermi_level_per_eV_per_atom_of_its_element": {"Sc 3d": 0.36, "Hf 5d": 0.42, "Ru 4d": 0.41}}, "ground_state": {"method": "r²SCAN", "program": "our DFT code", "energy_above_hull_meV_per_atom": 4, "magnetic_order": "none"}, "notes_on_the_results": {"notes": ["Within 1.5 eV of the Fermi level the density of states, per eV and atom and averaged over about 0.1 eV, is highest (2.05) at −1.00 eV. Within 1.5 eV of the Fermi level it is lowest (0.14) at +1.10 eV."]}, "run_times": {"this_property": ["Our DFT code, r²SCAN single point with density of states (6 atoms, 484 k-points, 2,800-point k-mesh for the density of states): 25 s on 4 vCPUs (AMD EPYC)."]}}